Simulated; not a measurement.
{"formula": "CdO", "space_group": "Fm-3m", "property": "sound speeds, the Debye temperature, and rough estimates of the thermal conductivity", "method": {"name": "Christoffel's equation for sound, starting from the crystal as relaxed in optB86b-vdW", "program": "VASP 6.6.1", "run_in": "optB86b-vdW", "by_quantity": ["Debye temperature, longitudinal speed of sound, transverse speed of sound: optB86b-vdW, from the elastic constants"], "in_general": "The elastic constants, from strained cells in the ground state's own method, give the speeds and the Debye temperature. Cahill's model gives the conductivity of a glass, and Slack's formula a rough one for the crystal, with no scattering calculated and the anharmonicity guessed from Poisson's ratio. In our test on 51 measured crystals, with r²SCAN's elastic constants, Slack's was typically off by a factor of 2.6, either way. The ground state's own program gives the stresses. Our own scripts fit the elastic constants to them, and apply the published formulas."}, "values": {"longitudinal_sound_speed_of_a_polycrystal_in_km/s": 5.02, "shear_sound_speed_of_a_polycrystal_in_km/s": 2.45, "Debye_mean_of_the_sound_speeds_in_km/s": 2.75, "highest_sound_speed_in_any_direction_in_km/s": 5.07, "lowest_sound_speed_in_any_direction_in_km/s": 2.39, "acoustic_impedance_of_a_polycrystal_in_MRayl": 40.7, "Debye_temperature_from_the_elastic_constants_in_K": 347, "least_lattice_thermal_conductivity_at_300_K_by_Cahill's_model_in_W/(m_K)": 0.89, "lattice_thermal_conductivity_at_300_K_by_Slack's_formula_in_W/(m_K)": null}, "structure": {"cell": {"a": 4.719}, "sites": [["Cd", "4a", 0, 0, 0], ["O", "4b", 0.5, 0.5, 0.5]], "relaxed_in": "optB86b-vdW", "starting_structure": "a measured one from the Crystallography Open Database"}, "notes_on_the_results": {"notes": ["Sound, from the elastic constants by VASP's optB86b-vdW: in a polycrystal 5.02 km/s lengthwise and 2.45 in shear, from a bulk modulus of 139 GPa, a shear modulus of 48.7 GPa and a density of 8.11 g/cm³. Its acoustic impedance is 40.7 MRayl.", "The three waves' speeds in km/s are 5.07, 2.39 and 2.39 along a. Over all directions they range from 2.39 to 5.07.", "Debye temperature: 347 K, from a mean speed of 2.75 km/s, which is over the single crystal's directions and weights the slowest waves most.", "Cahill's model gives 0.89 W/(m K) at 300 K for the conductivity that its lattice would have as a glass, which is roughly the least that it could have.", "In optB86b-vdW it is a metal, whose electrons carry and scatter heat, so Slack's estimate is left out."]}, "run_times": {"this_calculation": ["The learned potential PET-OMat, finite-difference Hessian to precondition DFT's relaxation, 2 runs (2 atoms): 1 s each on 4 vCPUs (AMD EPYC).", "VASP, optB86b-vdW relaxation in a fixed cell for the elastic constants, 2 runs (2 atoms, 24×24×24 k-mesh, 1 step): 58 to 59 s each on 16 vCPUs (AMD EPYC).", "Together these used 31 vCPU-minutes."]}}